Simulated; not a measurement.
{"formula": "PtBi4", "space_group": "I4_1/a", "property": "electric field gradients and quadrupole couplings", "method": {"name": "r²SCAN+rVV10", "program": "dft", "known_error": "These runs use's own PAW data, which differ from the ground state's."}, "notes": ["Spin–orbit coupling is left out, which can move the gradients at and beside Pt and Bi. In our tests it moved some heavy elements' by next to nothing, and Bi's in Bi₂Se₃ by over half.", "We haven't compared a gradient at Pt with measurement, so the known error doesn't cover it."], "caution": "Some of these results are doubtful; see the notes after them.", "structure": {"origin_choice": 2, "cell": {"a": 6.554, "c": 13.37}, "sites": [["Pt", "4a", 0, 0.25, 0.125], ["Bi", "16f", 0.1895, -0.0005, 0.2794]], "relaxed_in": "r²SCAN+rVV10", "starting_structure": "a calculated one from the Alexandria database"}, "values": {"sites": {"Pt": {"Vzz_1e21_V_per_m2": 1.65, "asymmetry": 0.0}, "Bi": {"Vzz_1e21_V_per_m2": -9.27, "asymmetry": 0.87, "Vzz_axis": "at 82° to its shortest bond (to Pt)", "isotope": "209Bi", "quadrupole_coupling_size_MHz": 94.6, "highest_NQR_line_MHz": 14.8}}}, "ground_state": {"method": "r²SCAN+rVV10", "program": "dft", "energy_above_hull_meV_per_atom": 116, "magnetic_order": "none"}, "notes_on_the_results": {"notes": ["The gradients are for atoms at rest. Vzz is the tensor's principal value of largest size. A coupling is the size of eQVzz/h, for the isotope's tabulated quadrupole moment Q (Stone, IAEA, INDC(NDS)-0833, 2021, and for Bi arXiv:2503.19488).", "By Löwdin's projections in the DFT code, Bi's p orbital along the axis of Vzz holds 1.03 electrons, and the two across it 1.01 each on average. These counts move charge from anions to cations, so they compare only between sites with like neighbours, and to about 0.03 electron. In our tests an imbalance of under 0.2 electron followed the gradient poorly.", "The gradient at Pt is what is left of large parts that cancel.", "At Pt, a coarser mesh of k-points may change the gradient by up to a quarter, or by 0.04 × 10²¹ V/m² where it is small.", "Where the asymmetry is near 1, Vzz's sign and axis say little.", "The remaining notes are on the crystal's structure and ground state.", "Spin–orbit coupling takes the ground state's density of states at the Fermi level from 0.46 to 0.32 per eV per atom."]}, "run_times": {"this_property": ["r²SCAN+rVV10 single point with electric field gradients (10 atoms, 1,600 k-points): 32 s on 16 vCPUs (Intel Xeon).", "r²SCAN+rVV10 single point with electric field gradients on a coarser k-mesh as a check (10 atoms, 800 k-points): 69 s on 4 vCPUs (Intel Xeon).", "r²SCAN+rVV10 single point (10 atoms, 432 k-points): 27 s on 16 vCPUs (Intel Xeon).", "Together these used 20 vCPU-minutes."]}}